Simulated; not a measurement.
{"formula": "Ni3Cr2O8", "space_group": "C222_1", "property": "infrared spectrum", "method": {"name": "PBEsol+U (U = 2.8 eV on Cr and 6.2 eV on Ni), from the harmonic vibrations at Γ and the Born charges", "program": "dft", "known_error": "In our tests of r²SCAN on 200 measured infrared and Raman lines of 41 crystals, half of the frequencies were within 1.6% and nine in ten within 7%, soft ones worst, but no intensity was compared with a measurement; none of those tests was on a magnet or was in PBEsol+U."}, "notes": ["By symmetry, the optical modes are 18A, seen in Raman spectra alone; and 20B1 + 18B2 + 19B3, seen in both Raman and infrared spectra.", "Only a few kinds of bond are examined in naming a mode's motion, so it may also stretch others.", "The lines are at their harmonic, transverse frequencies. Stability away from Γ wasn't calculated. Intensities are areas, averaged over directions and for a mole of the formula as it's written. A relative one has the largest as 100, and is null where symmetry forbids the line. Brackets give the direction of the field that is absorbed. Only the main shares of the kinetic energy are given.", "The remaining notes are on the crystal's structure and ground state.", "In our tests on oxides, the gap in r²SCAN with a U missed measured ones by 0.5 eV on average, and was about as often too wide as too narrow.", "r²SCAN+U can choose the wrong magnetic order, or give one to a crystal that really has none.", "With a U, an order of the d orbitals can distort a crystal far more than it really does."], "caution": "Some of these results are doubtful; see the notes after them.", "values": {"infrared_active_lines": 57, "strongest_line_cm-1": null}, "structure": {"cell": {"a": 5.897, "b": 11.343, "c": 8.143}, "sites": [["Ni", "4a", 0.242, 0, 0], ["Ni", "4b", 0, 0.1321, 0.25], ["Ni", "4b", 0, 0.6268, 0.25], ["Cr", "8c", 0.248, 0.374, 0.1195], ["O", "8c", 0.0152, 0.3824, 0.001], ["O", "8c", 0.0169, 0.1192, 0.4991], ["O", "8c", 0.2428, 0.2509, 0.7336], ["O", "8c", 0.2478, 0.0002, 0.7516]], "relaxed_in": "r²SCAN+U (U = 2.4 eV on Ni and 1 eV on Cr)", "starting_structure": "a guess, made by putting other elements into another crystal's structure, and relaxing or resizing it with learned potentials"}, "ground_state": {"method": "r²SCAN+U", "program": "dft", "energy_above_hull_meV_per_atom": 67, "magnetic_order": "ferrimagnetic", "kind_of_order_is_decided_in_this_method": false}, "notes_on_the_results": {"notes": ["In r²SCAN+U the gap is under 0.3 eV, so the crystal was relaxed again in PBEsol+U, with a U of 2.8 eV on Cr and 6.2 eV on Ni. These results are for that crystal, and the structure that is given is the one from which it began. The new cell is 0.3% larger, and its gap on the k-mesh is 0.20 eV. In PBEsol+U the gap is only 0.19 eV, under the 0.3 eV that we ask of an infrared spectrum. So the spectrum's numbers are only as calculated, and none but the number of lines counts as a value.", "The second strongest line, at 744 cm⁻¹, is 82% as strong as the strongest, so a small error could make them change places.", "The Born charges, as means over directions and each element's atoms, are 2.44 for Ni, 4.01 for Cr and −1.92 for O. A line's dipole needn't follow from the mean Born charges, since their principal values run from 1.07 to 3.33 for Ni, from 2.82 to 4.98 for Cr and from −4.81 to −0.62 for O.", "The remaining notes are on the crystal's structure and ground state.", "The crystal's relaxation began in space group Cmce with 26 atoms in the primitive cell, and didn't keep that symmetry.", "The magnetic order is undecided, since the lowest states are too close to rank with confidence."]}, "run_times": {"this_property": ["PBEsol+U single point, 2 runs (26 atoms, 45 k-points, spin-polarised): 34 to 58 s each on 4 vCPUs (Intel Xeon).", "PBEsol+U single point, 2 runs (26 atoms, spin-polarised): 16 s (160 k-points) and 52 s (192 k-points) on 16 vCPUs.", "PBEsol+U search for the lowest filling of the orbitals (26 atoms, 16 k-points, spin-polarised, light settings): 6.0 min on 4 vCPUs (Intel Xeon).", "PBEsol+U relaxation (26 atoms, 72 k-points, spin-polarised, 7 steps): 30 s on 16 vCPUs (Intel Xeon).", "PBEsol+U single point with band energies, 2 runs (26 atoms, 160 k-points, spin-polarised): 44 s (bands at 19 k-points) and 77 s (bands at 108 k-points) on 16 vCPUs (Intel Xeon).", "PBEsol+U DFPT Γ-point phonons, permittivity and Born charges with their ground state (26 atoms, 160 k-points, further k-points of its own for the field's response, spin-polarised): 21 min on 16 vCPUs (Intel Xeon).", "Together these used 7.1 vCPU-hours."]}}